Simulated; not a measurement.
{"formula": "Sr2Au3P", "space_group": "Pmm2", "property": "relaxed structure and formation energy", "method": {"name": "r²SCAN", "program": "dft", "known_error": "On alloys and other crystals with few anions or none in our tests, it missed measured formation enthalpies by 0.05 eV per atom and volumes by 1.5% on average. Its competing phases and elements may have used any of our builds. Put on one zero, their energies agreed within 0.13 meV per atom in nine of ten, but about one magnetic run in fifty ended in another state."}, "notes": ["A learned potential took the relaxation's first steps, and DFT finished it. No distortion of lower symmetry was looked for, except any that an order of spins or orbitals brings, so the crystal may be unstable against one.", "The values with spin–orbit coupling rest on a further run, with no atom moved. All the others leave it out.", "The hull is built from a list of measured and predicted phases of these elements, in the same method. Most of those were relaxed by a learned potential and then loosely by DFT, which in a few left the potential's cell as it was.", "In our tests the cohesive energies of 22 transition metals missed by 0.4 eV per atom on average, and a compound carries its elements' errors in proportion.", "The states at the Fermi level are averaged over about 0.1 eV.", "A label such as Sr1 counts that element's sites, in the structure's order.", "The formation energy is relative to fcc Sr (ferromagnetic in r²SCAN, unlike the real metal; the moments lower that metal by about 8 meV per Sr atom), fcc Au and black P (measured enthalpies usually start from red P or else from white P, which lies higher).", "Our list of phases has no other structure of this formula, so none was compared."], "values": {"formation_energy_eV_per_atom": -0.868, "energy_above_hull_meV_per_atom": 54, "cohesive_energy_eV_per_atom": 3.74, "band_gap_eV": 0.0, "states_at_fermi_level_per_eV_per_atom": 0.29, "unenhanced_sommerfeld_coefficient_mJ_per_K2_per_mol_of_atoms": 0.69, "density_g_per_cm3": 8.96, "volume_Å3_per_atom": 24.63, "magnetic_order": "none", "formation_energy_with_spin_orbit_eV_per_atom": -0.874, "band_gap_with_spin_orbit_eV": 0.0, "states_at_fermi_level_with_spin_orbit_per_eV_per_atom": 0.3, "dimensions_of_bonding": 3, "is_polar": true, "nearest_neighbours_Å": {"Au–P": 2.44, "Au–Au": 2.74, "Sr–Au": 3.21, "Sr–P": 3.28}, "neighbours": {"Sr1": "8 Au (2 at 3.21, 4 at 3.26 and 2 at 3.45 Å) and 4 P at 3.35 Å", "Sr2": "2 P at 3.28 Å and 8 Au (4 at 3.32 and 4 at 3.39 Å)", "Au1": "2 P at 2.44 Å (130° apart), 1 Au at 2.76 Å and 2 Sr at 3.21 Å", "Au2": "3 Au (2 at 2.74 and 1 at 2.76 Å) and 6 Sr (4 at 3.32 and 2 at 3.45 Å)", "Au3": "1 P at 2.49 Å, 2 Au at 2.74 Å and 4 Sr at 3.26 Å", "P": "3 Au (2 at 2.44 and 1 at 2.49 Å) and 6 Sr (2 at 3.28 and 4 at 3.35 Å)"}, "lowest_mixture_of_other_formulas": [{"formula": "SrAu2", "space_group": "Imma", "share_of_atoms": 0.5, "formation_energy_eV_per_atom": -0.793, "structure_is_from": "the Materials Project"}, {"formula": "SrAuP", "space_group": "P6_3/mmc", "share_of_atoms": 0.5, "formation_energy_eV_per_atom": -1.051, "structure_is_from": "the Materials Project"}], "energy_above_that_mixture_meV_per_atom": 54}, "structure": {"cell": {"a": 4.231, "b": 4.421, "c": 7.903}, "sites": [["Sr", "1a", 0, 0, 0], ["Sr", "1b", 0, 0.5, 0.4911], ["Au", "1c", 0.5, 0, 0.3049], ["Au", "1c", 0.5, 0, 0.6545], ["Au", "1d", 0.5, 0.5, 0.8586], ["P", "1d", 0.5, 0.5, 0.1731]], "relaxed_in": "r²SCAN", "before_relaxation": {"source": "a calculated one from the Alexandria database", "space_group": "Pmm2", "cell": {"a": 4.251, "b": 4.478, "c": 7.962}, "sites": [["Sr", "1a", 0, 0, 0], ["Sr", "1b", 0, 0.5, 0.4899], ["Au", "1c", 0.5, 0, 0.3045], ["Au", "1c", 0.5, 0, 0.6553], ["Au", "1d", 0.5, 0.5, 0.86], ["P", "1d", 0.5, 0.5, 0.1738]]}}, "notes_on_the_results": {"notes": ["Through its 4 P, Sr1 shares edges with 6 Sr, and corners with 8 Sr (Sr–P–Sr 132 to 136°). Through its 2 P, Sr2 shares edges with 2 Sr, and corners with 6 Sr (Sr–P–Sr 80 to 136°). That count leaves out Au.", "No lower state came from starting with parallel spins.", "Its electrons could fill whole bands, but these overlap the next by at least 1.95 eV."]}, "run_times": {"relaxation_and_ground_state": ["The learned potential PET-MAD, first guess at the structure, which DFT may not use (6 atoms): 10 s on 4 vCPUs (Intel Xeon).", "r²SCAN single point, 5 runs (6 atoms): from 10 s (216 k-points, light settings) to 31 s (630 k-points) on 4 vCPUs, summing to 96 s.", "r²SCAN relaxation (6 atoms, 280 k-points, 5 steps): 33 s on 4 vCPUs (Intel Xeon).", "r²SCAN relaxation (6 atoms, 630 k-points, 4 steps): 10 s on 16 vCPUs (AMD EPYC).", "r²SCAN single point with band energies (6 atoms, 320 k-points, bands at 254 k-points): 15 s on 16 vCPUs (AMD EPYC).", "r²SCAN single point with density of states (6 atoms, 128 k-points, 1,024-point k-mesh for the density of states): 19 s on 4 vCPUs (AMD EPYC).", "r²SCAN+SOC single point with density of states (6 atoms, 128 k-points, 1,024-point k-mesh for the density of states): 35 s on 16 vCPUs (Intel Xeon).", "Together these used 27 vCPU-minutes."]}}